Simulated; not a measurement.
{"formula": "CdAlSbS", "space_group": "R3m", "property": "point defect", "of": {"defect": "Pm on Cd's site"}, "method": {"name": "HSE06 supercell at one k-point, with the atoms held where r²SCAN+rVV10 left them after a search in PBEsol, and corrected for its size, with the 4f electrons of Pm held in the core, as many as Pm³⁺ has", "program": "VASP 6.6.1, with our DFT code for the band gap and the permittivities, and pydefect 0.10.1 for the correction", "known_error": "This sort of defect wasn't checked systematically, but donors' levels deeper than 0.1 eV were 0.3 eV from measured ones on average, and anion vacancies' 0.5 eV; any level at which the 4f shell of Pm gains or loses an electron is missing, and so is any charge that needs one."}, "notes": ["Charges from +1 to −1 were calculated, in a supercell of 48 atoms whose images lie 11.2 Å apart. There, at one mean-value k-point, away from Γ, VASP relaxed eleven defect structures with PBEsol, and then, with r²SCAN+rVV10, the best at each charge that the defect held. A relaxation stops, often at its first step in the second functional, once it is predicted to gain under 4 meV more in the first or 8 meV in the second, and that gain is counted. One that runs out of steps may have up to 50 meV left. The size correction (after Kumagai and Oba) uses a static permittivity of 10.4 to 10.7 by axis.", "Only the nearest neighbours are listed, so longer bonds may be left out.", "A shallow level's depth isn't the hybrid's own, since the model takes its mass and permittivity from the study in r²SCAN.", "The remaining notes are on the crystal's structure and ground state.", "Without spin–orbit coupling, a narrow gap in r²SCAN+rVV10 of a compound of Sb, Te, Hg or Tl can be too wide as well as too narrow.", "With spin–orbit coupling a gap in r²SCAN+rVV10 is usually too narrow, so it needn't be nearer the real one than the gap without."], "caution": "Some of these results are doubtful; see the notes after them.", "structure": {"cell": {"a": 4.267, "c": 20.548}, "sites": [["Cd", "3a", 0, 0, 0], ["Al", "3a", 0, 0, 0.4883], ["Sb", "3a", 0, 0, 0.8657], ["S", "3a", 0, 0, 0.3769]], "relaxed_in": "r²SCAN+rVV10", "starting_structure": "a calculated one, made by putting other elements into a structure from the Materials Project or the Crystallography Open Database and relaxing it with the learned potential PET-OMat"}, "values": {"host_band_gap_eV": 1.05, "stable_charges": [1, 0], "transition_levels": [{"charges": "+1/0", "above_valence_band_eV": 1.02, "below_conduction_band_eV": 0.02, "kind": "shallow donor"}]}, "ground_state": {"method": "r²SCAN+rVV10", "program": "our DFT code", "energy_above_hull_meV_per_atom": 36, "magnetic_order": "none"}, "notes_on_the_results": {"notes": ["VASP then ran HSE06 on two of the defect's structures and on the perfect cell, with the atoms held. Those are the states that were stable in r²SCAN or might become so, and the hybrid hasn't tested any other charge. The valence-band top is the perfect cell's highest level, moved by r²SCAN's step from its k-point to the true top, and the gap of 1.0 eV is HSE06's by our DFT code. These values leave out spin–orbit coupling, which narrows the ground state's gap by 0.20 eV.", "As the Fermi level rises through the gap, the defect's charge goes from +1 to 0. (+1/0) is shallow: no deeper state of its electron was found, and a hydrogen-like model with a calculated band mass of 0.18 free-electron masses binds it by roughly 0.022 eV. No negative state was found to be stable in the gap.", "Counting from the valence-band top, the study from r²SCAN+rVV10's energies, in the same gap, has (+1/0) shallow, about 0.022 eV from the conduction-band bottom by a hydrogen-like model.", "At a charge of +1, it has 3 S at 2.73 Å and 1 Sb at 3.32 Å, where Cd had 3 S at 2.62 Å and 1 Sb at 2.76 Å, and lies 1.0 Å off the site.", "In HSE06 some of the charge is in a band at a charge of 0, so that state is left out.", "The 4f electrons of Pm are held in the core, so any band edge, level or trapping that they would bring is left out. At a charge of −1 the extra electrons spread widely from each of the search's usual starting structures that settled in PBEsol, whose conduction band lies too low. So four distorted starting structures were relaxed again at a k-point where that band lies 0.67 eV higher. The lowest structure that kept those electrons localised was relaxed in r²SCAN+rVV10 at the usual k-point, and kept them there too.", "These further numbers aren't settled. A state at a charge of 0 isn't counted, since some of the charge is in a band. If it is counted, then by HSE06's own states, at +1 and 0, (+1/0) lies 0.52 eV inside the conduction band. The energy of so spread an electron depends on the cell. At its one k-point, the perfect crystal's lowest empty level lies 0.74 eV above the conduction-band bottom, and the electron gains up to 0.10 eV by exchange with itself."]}, "run_times": {"this_property": ["Our DFT code, r²SCAN single point, 2 runs (4 atoms): 5 s (108 k-points) and 8 s (392 k-points) on 4 vCPUs.", "Our DFT code, r²SCAN single point with band energies, 4 runs (4 atoms, 242 k-points): from 4 s (bands at 12 k-points) to 12 s (bands at 150 k-points) on 4 vCPUs, summing to 28 s.", "Our DFT code, HSE06 single point with band energies (4 atoms, 196 k-points, bands at 1 k-point): 20 s on 16 vCPUs (AMD EPYC 9R45).", "Our DFT code, r²SCAN single point with band energies (4 atoms, 196 k-points, bands at 4 k-points): 3 s on 4 vCPUs (Intel Xeon 6975P-C).", "Our DFT code, r²SCAN DFPT Γ-point phonons, permittivity and Born charges with their ground state (4 atoms, 392 k-points, further k-points of its own for the field's response): 3.9 min on 4 vCPUs (Intel Xeon Platinum 8259CL).", "pydefect, finite-size charge corrections, 12 runs: 2 to 4 s each on 4 vCPUs (AMD EPYC), summing to 35 s.", "Its runs, timed or not, include those on the perfect crystal, and the semilocal search for the defect's structures."]}}